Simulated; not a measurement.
{"formula": "HoAs", "space_group": "Fm-3m", "property": "band gap", "method": {"name": "HSE06, without phonons or spin–orbit coupling", "program": "our DFT code", "known_error": "In our tests HSE06 closed several narrow gaps, of up to 0.3 eV, and an optical one of 0.75 eV. A zero can also be false where the real crystal has a lower symmetry."}, "notes": ["The remaining notes are on the crystal's structure and ground state.", "Ho is calculated as trivalent, with its 4f electrons held in the core, so their moment and levels are left out. Its PAW file is pslibrary's, regenerated with an added f projector that was set by agreement with VASP."], "values": {"band_gap_eV": 0.0}, "structure": {"cell": {"a": 5.774}, "sites": [["Ho", "4a", 0, 0, 0], ["As", "4b", 0.5, 0.5, 0.5]], "relaxed_in": "r²SCAN", "starting_structure": "a measured one from the Crystallography Open Database"}, "ground_state": {"method": "r²SCAN", "program": "our DFT code", "energy_above_hull_meV_per_atom": 0, "band_gap_eV": 0.0, "magnetic_order_without_4f_moments": "none"}, "run_times": {"this_property": ["Our DFT code, HSE06 single point with band energies (2 atoms, 7×7×7 k-mesh, bands at 1 k-point): 11 s on 16 vCPUs (AMD EPYC)."]}}